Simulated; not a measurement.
{"formula": "Cs2Sn2O3", "space_group": "I2_13", "property": "refractive index and optical absorption", "method": {"name": "r²SCAN+rVV10 by independent particles, moved to HSE06's gap, without excitons, local fields, phonons or spin–orbit coupling", "program": "dft", "known_error": "In our tests on 54 crystals with direct gaps over 1.2 eV, it missed the refractive index measured below the gap by 3% on average, while Abbe numbers were about a quarter too high, and absorption near the edge was often only half the measured."}, "notes": ["The onsets share the error of HSE06's gap. In our tests on 31 oxides and halides of Zn, Cd, Ga, In, Ge, Sn or Sb, HSE06's gap was nearly always narrower than the measured one, by 0.55 eV on average.", "Coordinates of k are in the reciprocal axes of the conventional cell.", "The remaining notes are on the crystal's structure and ground state.", "The gap in r²SCAN+rVV10 is typically 20 to 30% too narrow, by our tests."], "caution": "Some of these results are doubtful; see the notes after them.", "structure": {"cell": {"a": 8.91}, "sites": [["Cs", "8a", 0.2559, 0.2559, 0.2559], ["Sn", "8a", 0.021, 0.021, 0.021], ["O", "12b", 0.0111, 0, 0.25]], "relaxed_in": "r²SCAN+rVV10", "starting_structure": "a calculated one from the Alexandria database"}, "values": {"refractive_index_at_long_wavelengths": 2.07, "electronic_permittivity": 4.29, "refractive_index_at_589_nm": 2.3, "abbe_number": null, "onset_of_direct_absorption_at_1_per_μm_eV": 2.17, "onset_above_band_gap_eV": 0.03, "onset_of_direct_absorption_at_10_per_μm_eV": 3.19, "direct_absorption_at_589_nm_per_μm": 0, "efficiency_of_an_ideal_solar_cell_0.5_μm_thick_by_direct_absorption_percent": 18.5}, "ground_state": {"method": "r²SCAN+rVV10", "program": "dft", "energy_above_hull_meV_per_atom": 0, "magnetic_order": "none"}, "notes_on_the_results": {"notes": ["Every transition is moved up by 0.45 eV, which makes the least direct gap 2.16 eV, as in HSE06. That is also its band gap, to within 0.02 eV.", "The transition across r²SCAN+rVV10's least direct gap, at a point near k = (0.97, 0.01, 0), is allowed: its Kane energy 2|p|²/m is 4.01 eV, as a mean over polarisations. That is summed over the 3 transitions within about 0.03 eV of the lowest.", "Up to 9 eV, the mean ε₂, smoothed by 0.1 eV, has peaks of 5.1 at 4.4 eV, 3.6 at 5.5 eV and 3.0 at 7.3 eV.", "The index rises by 0.1182 from 656 to 486 nm, for an Abbe number of 11.1, which doesn't count, since the crystal absorbs at or near those wavelengths.", "Sunlight (AM1.5G) offers 11.6 mA/cm² above the band gap of 2.14 eV, of which a film 500 nm thick on a mirror, with no reflection at its front, absorbs 10.9. With only the radiative loss of a perfect absorber with that gap, a film's efficiency would be 18.5%.", "Spin–orbit coupling, which is left out, narrows the least direct gap by 0.11 eV, and may move the onsets by as much. The absorption at 589 nm could then be much stronger."]}, "run_times": {"this_property": ["HSE06 single point with band energies (14 atoms, 3×3×3 k-mesh, bands at 3 k-points): 23 s on 16 vCPUs (Intel Xeon).", "r²SCAN+rVV10 single point with independent-particle optics (14 atoms, 4×4×4 k-mesh, 129 bands, k·p interpolation between the k-points): 50 s on 4 vCPUs (Intel Xeon).", "r²SCAN+rVV10 single point with independent-particle optics (14 atoms, 4×4×4 k-mesh, 1 k-point for the optics, 25 empty bands): 34 s on 4 vCPUs (Intel Xeon).", "Together these used 12 vCPU-minutes."]}}